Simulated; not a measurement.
{"series": "ZrO2 with 2 X on cation sites, in a cell of 32 formula units, with the dopants in quasi-random arrangement 3, stress-free", "what_changes": "the element X", "about": "These values are gathered from the members' own records, and the series may have further members that aren't given here. A pair of members is compared in the methods that have both. The methods disagree on it if two put it in opposite orders, each by more than any stated margin, and it's otherwise too close to tell if one is within that margin. Signs are counted likewise. A percentage is null where the mean size is within the margin. Agreement between methods doesn't show that they're right.", "quantities": [{"quantity": "the monoclinic (P2₁/c) phase's energy over the polar phase's, in meV per formula unit", "methods_and_checks": ["DFT, from structures that the learned potential PET-MAD proposed. Each semilocal functional has its own relaxations, and any other method is a single point on those of r²SCAN+rVV10. The nearest checks against measurements follow, for r²SCAN+rVV10. The tetragonal phase's energy over the monoclinic's at 0 K, against the heats of that change in hot HfO2 and ZrO2: 28% too high on 2 values (mark 30%); the change is 98% off. This missed our marks. Whether the dopants with which one lab found a high remanent polarisation (Y, La, Sr, Ba, Nd, Sm and Er) favour polar over monoclinic HfO2, at 6.25%, more than those with a low one (Al, Ga, In, Mg, Co and Ni): 42 of 42 pairs go the right way. This met our marks. The order within either group wasn't tested. Which way HfO2's phases move with more Y, Sr, Ba, Mg or Ce, against experiment: 5 of 6 go the right way. This met our marks. The wrong one is Mg's."], "members": [{"member": "Si", "r²SCAN+rVV10": -24.9, "r²SCAN": -46.8, "PBEsol": -38.6, "LDA": -20.3, "HSE06": -63.3}, {"member": "Ge", "r²SCAN+rVV10": -23.5, "r²SCAN": -37.0, "PBEsol": -41.5, "LDA": -30.9, "HSE06": -48.6}, {"member": "Ce", "r²SCAN+rVV10": -20.5, "r²SCAN": -37.0, "PBEsol": -39.7, "LDA": -25.4, "HSE06": -49.4}], "agreement": {"margin": 2.0, "all methods": {"on_each_member's_sign": {"agree": 3, "disagree": 0}, "on_each_pair's_order": {"agree": 0, "disagree": 2, "too_close_to_tell": 1}}, "r²SCAN against r²SCAN+rVV10": {"on_each_member's_sign": {"agree": 3, "disagree": 0}, "on_each_pair's_order": {"agree": 1, "disagree": 0, "too_close_to_tell": 2}, "mean_difference": -17.3, "mean_absolute_difference_as_percent_of_the_mean_size": 75.3, "mean_absolute_difference_in_changes_between_members_as_percent_of_their_mean_size": 190.9}, "PBEsol against r²SCAN+rVV10": {"on_each_member's_sign": {"agree": 3, "disagree": 0}, "on_each_pair's_order": {"agree": 0, "disagree": 0, "too_close_to_tell": 3}, "mean_difference": -17.0, "mean_absolute_difference_as_percent_of_the_mean_size": 73.9, "mean_absolute_difference_in_changes_between_members_as_percent_of_their_mean_size": 125.0}, "LDA against r²SCAN+rVV10": {"on_each_member's_sign": {"agree": 3, "disagree": 0}, "on_each_pair's_order": {"agree": 1, "disagree": 1, "too_close_to_tell": 1}, "mean_difference": -2.57, "mean_absolute_difference_as_percent_of_the_mean_size": 24.5, "mean_absolute_difference_in_changes_between_members_as_percent_of_their_mean_size": 272.7}, "HSE06 against r²SCAN+rVV10": {"on_each_member's_sign": {"agree": 3, "disagree": 0}, "on_each_pair's_order": {"agree": 1, "disagree": 0, "too_close_to_tell": 2}, "mean_difference": -30.8, "mean_absolute_difference_as_percent_of_the_mean_size": 134.1, "mean_absolute_difference_in_changes_between_members_as_percent_of_their_mean_size": 302.3}}}, {"quantity": "the tetragonal (P4₂/nmc) phase's energy over the polar phase's, in meV per formula unit", "methods_and_checks": ["DFT, from structures that the learned potential PET-MAD proposed. Each semilocal functional has its own relaxations, and any other method is a single point on those of r²SCAN+rVV10. The nearest checks against measurements follow, for r²SCAN+rVV10. The tetragonal phase's energy over the monoclinic's at 0 K, against the heats of that change in hot HfO2 and ZrO2: 28% too high on 2 values (mark 30%); the change is 98% off. This missed our marks. Whether the dopants with which one lab found a high remanent polarisation (Y, La, Sr, Ba, Nd, Sm and Er) favour polar over monoclinic HfO2, at 6.25%, more than those with a low one (Al, Ga, In, Mg, Co and Ni): 42 of 42 pairs go the right way. This met our marks. The order within either group wasn't tested. Which way HfO2's phases move with more Y, Sr, Ba, Mg or Ce, against experiment: 5 of 6 go the right way. This met our marks. The wrong one is Mg's."], "members": [{"member": "Si", "r²SCAN+rVV10": -48.0, "r²SCAN": -47.0, "PBEsol": -38.7, "LDA": -50.6, "HSE06": -45.6}, {"member": "Ge", "r²SCAN+rVV10": -26.5, "r²SCAN": -22.0, "PBEsol": -20.8, "LDA": -38.0, "HSE06": -20.9}, {"member": "Ce", "r²SCAN+rVV10": 16.0, "r²SCAN": 20.6, "PBEsol": 13.9, "LDA": -4.2, "HSE06": 22.1}], "agreement": {"margin": 2.0, "all methods": {"on_each_member's_sign": {"agree": 2, "disagree": 1}, "on_each_pair's_order": {"agree": 3, "disagree": 0}}, "r²SCAN against r²SCAN+rVV10": {"on_each_member's_sign": {"agree": 3, "disagree": 0}, "on_each_pair's_order": {"agree": 3, "disagree": 0}, "mean_difference": 3.37, "mean_absolute_difference_as_percent_of_the_mean_size": 11.2, "mean_absolute_difference_in_changes_between_members_as_percent_of_their_mean_size": 5.6}, "PBEsol against r²SCAN+rVV10": {"on_each_member's_sign": {"agree": 3, "disagree": 0}, "on_each_pair's_order": {"agree": 3, "disagree": 0}, "mean_difference": 4.3, "mean_absolute_difference_as_percent_of_the_mean_size": 18.9, "mean_absolute_difference_in_changes_between_members_as_percent_of_their_mean_size": 17.8}, "LDA against r²SCAN+rVV10": {"on_each_member's_sign": {"agree": 2, "disagree": 1}, "on_each_pair's_order": {"agree": 3, "disagree": 0}, "mean_difference": -11.4, "mean_absolute_difference_as_percent_of_the_mean_size": 37.9, "mean_absolute_difference_in_changes_between_members_as_percent_of_their_mean_size": 27.5}, "HSE06 against r²SCAN+rVV10": {"on_each_member's_sign": {"agree": 3, "disagree": 0}, "on_each_pair's_order": {"agree": 3, "disagree": 0}, "mean_difference": 4.7, "mean_absolute_difference_as_percent_of_the_mean_size": 15.6, "mean_absolute_difference_in_changes_between_members_as_percent_of_their_mean_size": 5.8}}}, {"quantity": "the polar phase's gap, in eV", "methods_and_checks": ["DFT, from structures that the learned potential PET-MAD proposed. Each semilocal functional has its own relaxations, and any other method is a single point on those of r²SCAN+rVV10. The gap counts a defect's level. The nearest checks against measurements follow. The HSE06 gap, against a film of Hf0.5Zr0.5O2: 6% too high on 1 value (mark 10%). This met our marks."], "members": [{"member": "Si", "r²SCAN+rVV10": 4.24, "r²SCAN": 4.23, "PBEsol": 3.73, "LDA": 3.74, "HSE06": 5.39}, {"member": "Ge", "r²SCAN+rVV10": 4.28, "r²SCAN": 4.32, "PBEsol": 3.65, "LDA": 3.67, "HSE06": 5.41}, {"member": "Ce", "r²SCAN+rVV10": 2.38, "r²SCAN": 2.34, "PBEsol": 2.1, "LDA": 2.16, "HSE06": 3.99}], "agreement": {"margin": 0.03, "all methods": {"on_each_member's_sign": {"agree": 3, "disagree": 0}, "on_each_pair's_order": {"agree": 2, "disagree": 1}}, "r²SCAN against r²SCAN+rVV10": {"on_each_member's_sign": {"agree": 3, "disagree": 0}, "on_each_pair's_order": {"agree": 3, "disagree": 0}, "mean_difference": -0.00333, "mean_absolute_difference_as_percent_of_the_mean_size": 0.8, "mean_absolute_difference_in_changes_between_members_as_percent_of_their_mean_size": 4.2}, "PBEsol against r²SCAN+rVV10": {"on_each_member's_sign": {"agree": 3, "disagree": 0}, "on_each_pair's_order": {"agree": 2, "disagree": 1}, "mean_difference": -0.473, "mean_absolute_difference_as_percent_of_the_mean_size": 13.0, "mean_absolute_difference_in_changes_between_members_as_percent_of_their_mean_size": 18.4}, "LDA against r²SCAN+rVV10": {"on_each_member's_sign": {"agree": 3, "disagree": 0}, "on_each_pair's_order": {"agree": 2, "disagree": 1}, "mean_difference": -0.443, "mean_absolute_difference_as_percent_of_the_mean_size": 12.2, "mean_absolute_difference_in_changes_between_members_as_percent_of_their_mean_size": 20.5}, "HSE06 against r²SCAN+rVV10": {"on_each_member's_sign": {"agree": 3, "disagree": 0}, "on_each_pair's_order": {"agree": 2, "disagree": 0, "too_close_to_tell": 1}, "mean_difference": 1.3, "mean_absolute_difference_as_percent_of_the_mean_size": 35.7, "mean_absolute_difference_in_changes_between_members_as_percent_of_their_mean_size": 25.3}}}, {"quantity": "the barrier to uniform reversal by the tetragonal structure, in meV per formula unit", "methods_and_checks": ["DFT, from structures that the learned potential PET-MAD proposed. Each semilocal functional has its own relaxations, and any other method is a single point on those of r²SCAN+rVV10. A barrier is its top over the starting state, so it leaves out the larger climb from any lower structure on the way. Barriers have no measured values. The nearest checks against measurements follow, for r²SCAN+rVV10. The steepest slope of a uniform reversal's energy against its polarisation, on the route where it's least, against the coercive fields along c of (111) HfO2 films with Ce, Y or Zr: 7.7 times as large on 5 values (mark 50%). This missed our marks. Films switch by nuclei and moving walls."], "members": [{"member": "Si", "note": "Its own record lists a doubt. In r²SCAN+rVV10 the band by the tetragonal structure passes through a structure 48 meV per formula unit below both polar states. The barrier that is given counts from the start, and the climb out of that structure is larger.", "r²SCAN+rVV10": 22.1, "r²SCAN": 18.5, "PBEsol": 19.3, "LDA": 21.7, "HSE06": 16.6}, {"member": "Ge", "note": "Its own record lists a doubt. In r²SCAN+rVV10 the band by the tetragonal structure passes through a structure 26 meV per formula unit below both polar states. The barrier that is given counts from the start, and the climb out of that structure is larger.", "r²SCAN+rVV10": 10.7, "r²SCAN": 9.0, "PBEsol": 12.9, "LDA": 12.8, "HSE06": 8.6}, {"member": "Ce", "r²SCAN+rVV10": 31.8, "r²SCAN": 31.2, "PBEsol": 30.3, "LDA": 26.6, "HSE06": 31.1}], "agreement": {"margin": 2.0, "all methods": {"on_each_member's_sign": {"agree": 3, "disagree": 0}, "on_each_pair's_order": {"agree": 3, "disagree": 0}}, "r²SCAN against r²SCAN+rVV10": {"on_each_member's_sign": {"agree": 3, "disagree": 0}, "on_each_pair's_order": {"agree": 3, "disagree": 0}, "mean_difference": -1.97, "mean_absolute_difference_as_percent_of_the_mean_size": 9.1, "mean_absolute_difference_in_changes_between_members_as_percent_of_their_mean_size": 14.2}, "PBEsol against r²SCAN+rVV10": {"on_each_member's_sign": {"agree": 3, "disagree": 0}, "on_each_pair's_order": {"agree": 3, "disagree": 0}, "mean_difference": -0.7, "mean_absolute_difference_as_percent_of_the_mean_size": 10.1, "mean_absolute_difference_in_changes_between_members_as_percent_of_their_mean_size": 23.7}, "LDA against r²SCAN+rVV10": {"on_each_member's_sign": {"agree": 3, "disagree": 0}, "on_each_pair's_order": {"agree": 3, "disagree": 0}, "mean_difference": -1.17, "mean_absolute_difference_as_percent_of_the_mean_size": 11.9, "mean_absolute_difference_in_changes_between_members_as_percent_of_their_mean_size": 34.6}, "HSE06 against r²SCAN+rVV10": {"on_each_member's_sign": {"agree": 3, "disagree": 0}, "on_each_pair's_order": {"agree": 3, "disagree": 0}, "mean_difference": -2.77, "mean_absolute_difference_as_percent_of_the_mean_size": 12.8, "mean_absolute_difference_in_changes_between_members_as_percent_of_their_mean_size": 22.7}}}, {"quantity": "the barrier to uniform reversal across the cation planes, in meV per formula unit", "methods_and_checks": ["DFT, from structures that the learned potential PET-MAD proposed. Each semilocal functional has its own relaxations, and any other method is a single point on those of r²SCAN+rVV10. A barrier is its top over the starting state, so it leaves out the larger climb from any lower structure on the way. Barriers have no measured values. The nearest checks against measurements follow, for r²SCAN+rVV10. The steepest slope of a uniform reversal's energy against its polarisation, on the route where it's least, against the coercive fields along c of (111) HfO2 films with Ce, Y or Zr: 7.7 times as large on 5 values (mark 50%). This missed our marks. Films switch by nuclei and moving walls."], "members": [{"member": "Si", "note": "No value, as the reversed state relaxed to a structure nearer to the tetragonal phase."}, {"member": "Ge", "r²SCAN+rVV10": 131.4, "r²SCAN": 148.7, "PBEsol": 133.5, "LDA": 125.2, "HSE06": 171.3}, {"member": "Ce", "r²SCAN+rVV10": 127.8, "r²SCAN": 140.7, "PBEsol": 133.7, "LDA": 130.8, "HSE06": 161.5}], "agreement": {"margin": 2.0, "all methods": {"on_each_member's_sign": {"agree": 2, "disagree": 0}, "on_each_pair's_order": {"agree": 0, "disagree": 1}}, "r²SCAN against r²SCAN+rVV10": {"on_each_member's_sign": {"agree": 2, "disagree": 0}, "on_each_pair's_order": {"agree": 1, "disagree": 0}, "mean_difference": 15.1, "mean_absolute_difference_as_percent_of_the_mean_size": 11.7, "mean_absolute_difference_in_changes_between_members_as_percent_of_their_mean_size": 122.2}, "PBEsol against r²SCAN+rVV10": {"on_each_member's_sign": {"agree": 2, "disagree": 0}, "on_each_pair's_order": {"agree": 0, "disagree": 0, "too_close_to_tell": 1}, "mean_difference": 4.0, "mean_absolute_difference_as_percent_of_the_mean_size": 3.1, "mean_absolute_difference_in_changes_between_members_as_percent_of_their_mean_size": 105.6}, "LDA against r²SCAN+rVV10": {"on_each_member's_sign": {"agree": 2, "disagree": 0}, "on_each_pair's_order": {"agree": 0, "disagree": 1}, "mean_difference": -1.6, "mean_absolute_difference_as_percent_of_the_mean_size": 3.5, "mean_absolute_difference_in_changes_between_members_as_percent_of_their_mean_size": 255.6}, "HSE06 against r²SCAN+rVV10": {"on_each_member's_sign": {"agree": 2, "disagree": 0}, "on_each_pair's_order": {"agree": 1, "disagree": 0}, "mean_difference": 36.8, "mean_absolute_difference_as_percent_of_the_mean_size": 28.4, "mean_absolute_difference_in_changes_between_members_as_percent_of_their_mean_size": 172.2}}}, {"quantity": "the barrier on the lowest free path found, in meV per formula unit", "methods_and_checks": ["DFT, from structures that the learned potential PET-MAD proposed. Each semilocal functional has its own relaxations, and any other method is a single point on those of r²SCAN+rVV10. A barrier is its top over the starting state, so it leaves out the larger climb from any lower structure on the way. On a free path the rows of atoms needn't reverse in step, so its barrier depends on the cell's size. The main method is r²SCAN+rVV10. The other methods have only the saddle that is highest in the main one. Barriers have no measured values. The nearest checks against measurements follow, for r²SCAN+rVV10. The steepest slope of a uniform reversal's energy against its polarisation, on the route where it's least, against the coercive fields along c of (111) HfO2 films with Ce, Y or Zr: 7.7 times as large on 5 values (mark 50%). This missed our marks. Films switch by nuclei and moving walls."], "members": [{"member": "Si", "note": "Not every route had a reversed state to search towards. Its own record lists a doubt. In PET-MAD the free path passes through a structure 39 meV per formula unit below both polar states. The barrier that is given counts from the start, and the climb out of that structure is larger. On the free path HSE06 has only a point at the r²SCAN+rVV10 top, and is much lower there. Its own top may lie elsewhere on that path and be higher.", "r²SCAN+rVV10": 6.1, "r²SCAN": 3.2, "PBEsol": 6.2, "LDA": 8.6, "HSE06": 1.5}, {"member": "Ge", "note": "Its own record lists a doubt. In PET-MAD the free path passes through a structure 19 meV per formula unit below both polar states. The barrier that is given counts from the start, and the climb out of that structure is larger. On the free path HSE06 has only a point at the r²SCAN+rVV10 top, and is much lower there. Its own top may lie elsewhere on that path and be higher.", "r²SCAN+rVV10": 6.2, "r²SCAN": 4.8, "PBEsol": 8.7, "LDA": 8.3, "HSE06": 3.8}, {"member": "Ce", "r²SCAN+rVV10": 31.0, "r²SCAN": 30.6, "PBEsol": 29.5, "LDA": 25.4, "HSE06": 30.7}], "agreement": {"margin": 2.0, "all methods": {"on_each_member's_sign": {"agree": 2, "disagree": 0, "too_close_to_tell": 1}, "on_each_pair's_order": {"agree": 2, "disagree": 0, "too_close_to_tell": 1}}, "r²SCAN against r²SCAN+rVV10": {"on_each_member's_sign": {"agree": 3, "disagree": 0}, "on_each_pair's_order": {"agree": 2, "disagree": 0, "too_close_to_tell": 1}, "mean_difference": -1.57, "mean_absolute_difference_as_percent_of_the_mean_size": 10.9, "mean_absolute_difference_in_changes_between_members_as_percent_of_their_mean_size": 10.0}, "PBEsol against r²SCAN+rVV10": {"on_each_member's_sign": {"agree": 3, "disagree": 0}, "on_each_pair's_order": {"agree": 2, "disagree": 0, "too_close_to_tell": 1}, "mean_difference": 0.367, "mean_absolute_difference_as_percent_of_the_mean_size": 9.5, "mean_absolute_difference_in_changes_between_members_as_percent_of_their_mean_size": 16.1}, "LDA against r²SCAN+rVV10": {"on_each_member's_sign": {"agree": 3, "disagree": 0}, "on_each_pair's_order": {"agree": 2, "disagree": 0, "too_close_to_tell": 1}, "mean_difference": -0.333, "mean_absolute_difference_as_percent_of_the_mean_size": 23.6, "mean_absolute_difference_in_changes_between_members_as_percent_of_their_mean_size": 32.5}, "HSE06 against r²SCAN+rVV10": {"on_each_member's_sign": {"agree": 2, "disagree": 0, "too_close_to_tell": 1}, "on_each_pair's_order": {"agree": 2, "disagree": 0, "too_close_to_tell": 1}, "mean_difference": -2.43, "mean_absolute_difference_as_percent_of_the_mean_size": 16.9, "mean_absolute_difference_in_changes_between_members_as_percent_of_their_mean_size": 17.3}}}, {"quantity": "the polarisation that reverses by the tetragonal structure, in μC/cm²", "methods_and_checks": ["DFT, from structures that the learned potential PET-MAD proposed. Each semilocal functional has its own relaxations, and any other method is a single point on those of r²SCAN+rVV10. The nearest checks against measurements follow, for r²SCAN+rVV10. The polarisation by the tetragonal route, against spontaneous ones inferred from Y-doped HfO2 films: 12% off on 3 values (mark 20%). This met our marks. That polarisation, against √3 times the remanent one of (111) HfO2 films with Ce, Y or Zr: 2.1 times as large on 5 values (mark 20%); the changes are 46% off; 2 of 2 go the right way. This missed our marks. A remanent value counts only the part of a film that is polar and switches."], "members": [{"member": "Si", "r²SCAN+rVV10": 48.2, "r²SCAN": 46.2, "PBEsol": 48.7, "LDA": 50.2}, {"member": "Ge", "r²SCAN+rVV10": 44.7, "r²SCAN": 42.1, "PBEsol": 46.0, "LDA": 48.5}, {"member": "Ce", "r²SCAN+rVV10": 51.0, "r²SCAN": 48.9, "PBEsol": 51.5, "LDA": 53.2}], "agreement": {"margin": 0.3, "all methods": {"on_each_member's_sign": {"agree": 3, "disagree": 0}, "on_each_pair's_order": {"agree": 3, "disagree": 0}}, "r²SCAN against r²SCAN+rVV10": {"on_each_member's_sign": {"agree": 3, "disagree": 0}, "on_each_pair's_order": {"agree": 3, "disagree": 0}, "mean_difference": -2.23, "mean_absolute_difference_as_percent_of_the_mean_size": 4.7, "mean_absolute_difference_in_changes_between_members_as_percent_of_their_mean_size": 9.5}, "PBEsol against r²SCAN+rVV10": {"on_each_member's_sign": {"agree": 3, "disagree": 0}, "on_each_pair's_order": {"agree": 3, "disagree": 0}, "mean_difference": 0.767, "mean_absolute_difference_as_percent_of_the_mean_size": 1.6, "mean_absolute_difference_in_changes_between_members_as_percent_of_their_mean_size": 12.7}, "LDA against r²SCAN+rVV10": {"on_each_member's_sign": {"agree": 3, "disagree": 0}, "on_each_pair's_order": {"agree": 3, "disagree": 0}, "mean_difference": 2.67, "mean_absolute_difference_as_percent_of_the_mean_size": 5.6, "mean_absolute_difference_in_changes_between_members_as_percent_of_their_mean_size": 28.6}}}, {"quantity": "the polarisation that reverses across the cation planes, in μC/cm²", "methods_and_checks": ["DFT, from structures that the learned potential PET-MAD proposed. Each semilocal functional has its own relaxations, and any other method is a single point on those of r²SCAN+rVV10. The nearest checks against measurements follow, for r²SCAN+rVV10. The polarisation by the tetragonal route, against spontaneous ones inferred from Y-doped HfO2 films: 12% off on 3 values (mark 20%). This met our marks. That polarisation, against √3 times the remanent one of (111) HfO2 films with Ce, Y or Zr: 2.1 times as large on 5 values (mark 20%); the changes are 46% off; 2 of 2 go the right way. This missed our marks. A remanent value counts only the part of a film that is polar and switches."], "members": [{"member": "Si", "note": "No value, as the reversed state relaxed to a structure nearer to the tetragonal phase."}, {"member": "Ge", "r²SCAN+rVV10": 76.4, "r²SCAN": 78.6, "PBEsol": 75.3, "LDA": 74.7}, {"member": "Ce", "r²SCAN+rVV10": 68.1, "r²SCAN": 69.6, "PBEsol": 68.2, "LDA": 68.3}], "agreement": {"margin": 0.3, "all methods": {"on_each_member's_sign": {"agree": 2, "disagree": 0}, "on_each_pair's_order": {"agree": 1, "disagree": 0}}, "r²SCAN against r²SCAN+rVV10": {"on_each_member's_sign": {"agree": 2, "disagree": 0}, "on_each_pair's_order": {"agree": 1, "disagree": 0}, "mean_difference": 1.85, "mean_absolute_difference_as_percent_of_the_mean_size": 2.6, "mean_absolute_difference_in_changes_between_members_as_percent_of_their_mean_size": 8.4}, "PBEsol against r²SCAN+rVV10": {"on_each_member's_sign": {"agree": 2, "disagree": 0}, "on_each_pair's_order": {"agree": 1, "disagree": 0}, "mean_difference": -0.5, "mean_absolute_difference_as_percent_of_the_mean_size": 0.8, "mean_absolute_difference_in_changes_between_members_as_percent_of_their_mean_size": 14.5}, "LDA against r²SCAN+rVV10": {"on_each_member's_sign": {"agree": 2, "disagree": 0}, "on_each_pair's_order": {"agree": 1, "disagree": 0}, "mean_difference": -0.75, "mean_absolute_difference_as_percent_of_the_mean_size": 1.3, "mean_absolute_difference_in_changes_between_members_as_percent_of_their_mean_size": 22.9}}}]}